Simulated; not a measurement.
{"formula": "RaMnP2O7", "space_group": "P-1", "property": "effective masses", "method": {"name": "r²SCAN+U without spin–orbit coupling or phonons, as the bare bands' conductivity masses, averaged over each edge's carriers at 300 K", "program": "The DFT code and BoltzTraP2 26.3.1"}, "notes": ["A carrier's mass is the harmonic mean over directions.", "The distance to the next band is the least at one k-point, among the states within 0.1 eV of the edge.", "The moments are held in their order, which a real crystal may have lost at 300 K. Another order, even of nearly the same energy, can halve or double a heavy mass.", "Values are capped at 50 mₑ. A heavier mass is only rough, and the interpolation's noise can make it far too light.", "These masses can depend strongly on the U, and with the same U two codes differed by a quarter in one of our tests. Real carriers in such a crystal may hop as small polarons, which are left out.", "The remaining notes are on the crystal's structure and ground state.", "Nearly all the compounds of Ra from which the hull is built are copies of like elements' compounds, so a missing competing phase is likelier than usual.", "In our tests on oxides of divalent Mn or Ni, the gap in r²SCAN with a U was mostly too narrow, by up to 1.8 eV.", "r²SCAN+U can choose the wrong magnetic order, or give one to a crystal that really has none."], "caution": "Some of these results are doubtful; see the notes after them.", "structure": {"cell": {"a": 5.48, "b": 7.416, "c": 7.749, "alpha": 102.53, "beta": 91.03, "gamma": 93.05}, "sites": [["Ra", "2i", 0.2183, 0.2728, 0.4326], ["Mn", "2i", 0.2074, 0.116, 0.8983], ["P", "2i", 0.2853, 0.6843, 0.9033], ["P", "2i", 0.2861, 0.767, 0.2853], ["O", "2i", 0.0622, 0.8844, 0.2995], ["O", "2i", 0.0971, 0.8348, 0.9072], ["O", "2i", 0.2231, 0.514, 0.7646], ["O", "2i", 0.2656, 0.6277, 0.0932], ["O", "2i", 0.2835, 0.6499, 0.4222], ["O", "2i", 0.4572, 0.2281, 0.1033], ["O", "2i", 0.4774, 0.1125, 0.7056]], "relaxed_in": "r²SCAN+U (U = 1.7 eV on Mn)", "starting_structure": "a guess, made by putting other elements into another crystal's structure, with its cell estimated from like compounds, by learned potentials and a fit to DFT's volumes"}, "values": {"electron_mass_mₑ": 0.51, "electron_masses_by_direction_mₑ": {"at 9° from the normal to the bc plane": 0.48, "at 16° from b": 0.5, "at 14° from the normal to the ab plane": 0.54}, "electron_density_of_states_mass_mₑ": 0.5, "effective_density_of_conduction_states_at_300_K_per_cm3": 8.8e+18, "distance_to_the_next_conduction_band_of_its_spin_eV": 0.69, "hole_mass_mₑ": "over 50", "hole_masses_by_direction_mₑ": {"at 4° from [110]": 22, "at 4° from the normal to the ab plane": "over 50", "at 14° from [1−10]": "over 50"}, "hole_density_of_states_mass_mₑ": 19, "effective_density_of_valence_states_at_300_K_per_cm3": 2.1e+21, "distance_to_the_next_valence_band_of_its_spin_eV": 0.0}, "ground_state": {"method": "r²SCAN+U", "program": "dft", "energy_above_hull_meV_per_atom": 0, "magnetic_order": "antiferromagnetic"}, "notes_on_the_results": {"notes": ["Holes: 21.6 mₑ at 4° from [110], 190 at 4° from the normal to the ab plane and 260 at 14° from [1−10], with a harmonic mean of 54. Their density-of-states mass, with all bands and valleys, is 19.2 mₑ. At the edge's own wavevector, the next band of its spin lies 0.06 eV lower. Among the states within 0.1 eV of the edge, that vertical distance falls to zero.", "The magnetic cell is twice as large as the crystal's primitive cell. That folds the bands, so the next band can be the same one, brought from another wavevector.", "A check of the slopes at some points suggests that the interpolation makes the holes about 10% too heavy."], "on_the_method": {"known_error": "We have no test on magnets or on bands as narrow as its holes', whose masses depend strongly on the functional and the U, and whose real carriers often hop as small polarons."}}, "run_times": {"this_property": ["r²SCAN+U single point with band energies, 6 runs (44 atoms, 72 k-points, spin-polarised): from 2.8 min (bands at 1 k-point) to 15 min (bands at 320 k-points) on 16 vCPUs (Intel Xeon), summing to 51 min.", "BoltzTraP2, band interpolation and Boltzmann transport (44 atoms, 6 bands, 290 irreducible k-points): 5 s on 4 vCPUs (Intel Xeon).", "Together these used 14 vCPU-hours."]}}